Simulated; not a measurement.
{"formula": "SrPdIn", "space_group": "Pnma", "property": "electron–phonon coupling and superconductivity", "method": {"name": "Harmonic phonons and their coupling to the electrons by linear response in r²SCAN, without spin–orbit coupling, and then the isotropic Eliashberg equations, with an assumed μ* of 0.13, the conventional value (arXiv:cond-mat/9604124), which we take at the phonons' root mean square energy", "program": "dft", "known_error": "In our tests on 39 superconductors it gave 0.3 to 5.5 times the measured transition temperature, and typically 1.3 times, on 20 its λ was typically 1.5 times the value inferred from experiment, and a few metals that hardly superconduct, or don't, got transitions of up to 12 K."}, "notes": ["The mesh of phonons stands for a supercell 12 Å wide. The electrons' smearing of 0.4 eV, with which the phonons were calculated, can hide a weak charge-density wave. For the sums over the Fermi surface, the phonons and their coupling were interpolated onto a much denser mesh.", "A transition temperature of zero means that none was found down to 0.1 K."], "caution": "Some of these results are doubtful; see the notes after them.", "values": {"electron_phonon_coupling_lambda": 0.3, "lambda_by_the_element_that_moves": {"Sr": 0.09, "Pd": 0.11, "In": 0.1}, "three_lowest_branches_share_of_lambda_percent": 22, "most_strongly_coupled_share_of_the_zone_that_gives_half_of_lambda_percent": 46, "superconducting_temperature_K": 0.0, "superconducting_temperature_at_other_mu_star_K": {"0.10": 0, "0.16": 0}, "superconducting_temperature_anisotropic_K": 0.0, "sommerfeld_coefficient_with_phonon_enhancement_mJ_per_K2_per_mol_of_formula_units": 4.3, "states_of_both_spins_at_fermi_level_per_eV_per_atom": 0.46, "plasma_energy_eV": 3.8, "root_mean_square_fermi_speed_1e6_m_per_s": 0.55, "coupling_weighted_logarithmic_mean_phonon_energy_meV": 9.6, "coupling_weighted_root_mean_square_phonon_energy_meV": 11, "lambda_times_mean_square_phonon_energy_meV2": 38, "phonon_energy_below_which_half_of_lambda_lies_meV": 10, "highest_phonon_energy_meV": 19}, "structure": {"cell": {"a": 7.65, "b": 4.538, "c": 8.61}, "sites": [["Sr", "4c", 0.0334, 0.25, 0.179], ["Pd", "4c", 0.2782, 0.25, 0.877], ["In", "4c", 0.144, 0.25, 0.5626]], "relaxed_in": "r²SCAN", "starting_structure": "a calculated one from the Materials Project"}, "ground_state": {"method": "r²SCAN", "program": "dft", "energy_above_hull_meV_per_atom": 0, "magnetic_order": "none"}, "notes_on_the_results": {"notes": ["The density of states is averaged over much less than 0.1 eV, and a mean over that range differs from it.", "With an eighth of the points on the mesh for the Fermi surface, λ comes out within 1%. The full mesh's density of states is within 3% of the converged one. The phonons' own mesh wasn't refined. At q = (0, 0, 0.5), q = (0, 0.5, 0.5), q = (0.5, 0, 0), q = (0.5, 0, 0.5), q = (0.5, 0.5, 0) and q = (0.5, 0.5, 0.5) in the reciprocal axes of the cell that is given, where a distortion would double the primitive cell, the phonons are merely interpolated, so an instability there could be missed."]}, "run_times": {"this_property": ["r²SCAN single point (12 atoms, 45 k-points): 20 s on 4 vCPUs (Intel Xeon).", "r²SCAN single point (12 atoms, 320 k-points): 11 s on 16 vCPUs (AMD EPYC).", "r²SCAN relaxation (12 atoms, 144 k-points, 2 steps): 8 s on 16 vCPUs (AMD EPYC).", "r²SCAN DFPT electron–phonon coupling with its ground state, Boltzmann resistivity and Eliashberg equations (12 atoms, 108 k-points, 4-point q-mesh, 2,048-point fine k- and q-mesh): 2.3 h on 60 vCPUs (Intel Xeon).", "Together these used 140 vCPU-hours."]}}